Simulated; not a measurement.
{"formula": "FeCoB2", "space_group": "P2_1/m", "property": "magnetic moments under pressure", "method": {"name": "r²SCAN, from cells of slightly less and more volume with the shape and atoms relaxed, at 0 K", "program": "our DFT code", "known_error": "In our tests of r²SCAN on three strongly magnetic metals, the net moment's fall with pressure was within 12% of the measured one in two of them, but three times too small in YFe₂, and in 29 crystals whose d ln m/d ln V was 1 or more, another meta-GGA found no magnetic order in half, and typically differed by a factor of two in the rest."}, "notes": ["The remaining notes are on the crystal's structure and ground state.", "r²SCAN puts the magnetic metals Cr, Fe and Co too low in energy beside many of their compounds, so one that has been made can seem unstable, most of all where that element is among its competing phases.", "r²SCAN can give a metal moments that are too large, or that the real one lacks, and can choose the wrong order."], "values": {"log_moment_slope_with_log_volume": 2.42, "hydrostatic_bulk_modulus_GPa": 269}, "structure": {"cell": {"a": 3.984, "b": 2.96, "c": 5.305, "beta": 91.11}, "sites": [["Fe", "2e", 0.1257, 0.25, 0.1751], ["Co", "2e", 0.374, 0.25, 0.6784], ["B", "2e", 0.6159, 0.25, 0.0363], ["B", "2e", 0.8781, 0.25, 0.5322]], "relaxed_in": "r²SCAN", "starting_structure": "a calculated one from the Open Quantum Materials Database"}, "ground_state": {"method": "r²SCAN", "program": "our DFT code", "energy_above_hull_meV_per_atom": 39, "magnetic_order": "antiferromagnetic"}, "repeats": [{"of": "a calculation under pressure", "report": ["This is VASP's calculation of the response to pressure, in r²SCAN, after the crystal was relaxed again.", "Under pressure: with 2% less and more volume (steps of 0.02 in ln V), and the shape and atoms relaxed, in the same magnetic order, the pressure changes by +5.61 and −5.09 GPa, which is a bulk modulus of 267 GPa.", "The integral of the spin density's size, which is 0.58 μB per atom, changes by −5.23% when squeezed and by +5.35% when stretched, so d ln m/d ln V is 2.65.", "To allow for noise, this repeat takes a kink 1.5 times as large as a first run would. It may leave a strained cell's shape less fully relaxed."], "run_times": {"this_calculation": ["The learned potential PET-OMat, finite-difference Hessian to precondition DFT's relaxation, 4 runs (16 atoms): 11 to 16 s each on 4 vCPUs (AMD EPYC), summing to 54 s."]}}], "notes_on_the_results": {"notes": ["With 2% less and more volume (steps of 0.02 in ln V), and the shape and atoms relaxed, in the same magnetic order, the pressure changes by +5.64 and −5.13 GPa, which is a bulk modulus of 269 GPa. Each 1% of volume changes a by 0.35%, b by 0.25% and c by 0.40%, and the angles too.", "The integral of the spin density's size, which is 0.59 μB per atom, changes by −4.78% when squeezed and by +4.90% when stretched, so d ln m/d ln V is 2.42."]}, "run_times": {"this_property": ["Our DFT code, r²SCAN relaxation in a fixed cell, 7 runs (16 atoms, 728 k-points, spin-polarised): from 31 s (3 steps) to 48 s (4 steps) on 16 vCPUs (AMD EPYC), summing to 4.3 min."]}}